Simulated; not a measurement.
{"formula": "Hg2P3Br", "space_group": "Pbcn", "property": "band gap under pressure", "method": {"name": "r²SCAN, from cells of slightly less and more volume with the shape and atoms relaxed, at 0 K", "program": "dft", "known_error": "In our tests of r²SCAN on nine mostly stiff crystals without moments, the gap's dE/d ln V was on average 1.0 eV from the measured one and its dE/dP 7 meV per GPa, though a soft crystal's error per GPa can be many times that."}, "notes": ["The slopes leave out spin–orbit coupling, which can change them.", "The remaining notes are on the crystal's structure and ground state.", "The gap in r²SCAN is typically 20 to 30% too narrow, by our tests."], "caution": "Some of these results are doubtful; see the notes after them.", "values": {"gap_slope_with_pressure_meV_per_GPa": null, "gap_slope_with_log_volume_eV": null, "least_direct_gap_slope_with_log_volume_eV": null, "hydrostatic_bulk_modulus_GPa": 49.5}, "structure": {"cell": {"a": 8.087, "b": 9.019, "c": 7.887}, "sites": [["Hg", "8d", 0.2158, 0.1724, 0.1065], ["P", "4c", 0, 0.3203, 0.25], ["P", "8d", 0.1128, 0.4833, 0.4232], ["Br", "4c", 0, 0.8862, 0.25]], "relaxed_in": "r²SCAN", "starting_structure": "a calculated one from the Materials Project"}, "ground_state": {"method": "r²SCAN", "program": "dft", "energy_above_hull_meV_per_atom": 0, "band_gap_eV": 1.24, "band_gap_with_spin_orbit_eV": 1.24, "magnetic_order": "none"}, "notes_on_the_results": {"notes": ["With 2% less and more volume (steps of 0.02 in ln V), and the shape and atoms relaxed, the pressure changes by +1.04 and −0.94 GPa, which is a bulk modulus of 49.5 GPa. Each 1% of volume changes a by 0.25%, b by 0.53% and c by 0.22%.", "The r²SCAN gap changes by +40 meV when squeezed and by −48 meV when stretched. Those make no single slope. The squeezed side alone gives a dE/d ln V of −2.01 eV and the stretched side −2.42, and neither counts as a result.", "The least direct gap changes by +46 meV when squeezed and by −56 meV when stretched. Those make no single slope. The squeezed side alone gives a dE/d ln V of −2.31 eV and the stretched side −2.78, and neither counts as a result.", "The remaining notes are on the crystal's structure and ground state.", "Learned potentials relaxed some other structures of this formula and put them higher, and DFT didn't calculate them, so one may still be lower."]}, "run_times": {"this_property": ["r²SCAN relaxation in a fixed cell, 6 runs (24 atoms, 72 k-points): from 15 s (1 step) to 31 s (5 steps) on 16 vCPUs (AMD EPYC), summing to 2.5 min.", "r²SCAN single point with band energies, 3 runs (24 atoms, 3×3×3 k-mesh, bands at 34 k-points): 10 to 12 s each on 16 vCPUs (AMD EPYC), summing to 33 s.", "Together these used 49 vCPU-minutes."]}}